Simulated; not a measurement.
{"formula": "Al2AsP", "space_group": "P-4m2", "property": "doping limits", "method": {"name": "r²SCAN supercells of the charged native defects, at one k-point, corrected for their size, and set against HSE06's band edges", "program": "VASP 6.6.1, with our DFT code for the band edges and the permittivity, and pydefect 0.10.1 for the correction", "known_error": "Where two crystals' limits differed by 0.75 eV or more, the one with the lower value had reached the higher measured carrier density in 26 of 26 p-type pairs, mostly against three oxides, and 36 of 47 n-type ones, and in wide gaps the limits can be too hopeful by 0.7 eV or more."}, "notes": ["The limits are from vacancies of Al, As and P; interstitial Al, As and P; the antisites P on Al, As on Al, Al on P and Al on As. Net charges are in brackets, with any spin. With its electrons paired, each is taken at its usual charges, or, if it has none, at growing charges of both signs, up to one that is too great for it, and beyond 4 only as far as its ions' full charges lead. Unpaired electrons are tried where one of those states has a level for them. A listed state needn't be the defect's stable one anywhere in the gap, and at a high charge may include carriers that the host traps beside it. The supercell has 48 atoms, and its images lie 10.4 Å apart. There, at one mean-value k-point, away from Γ, VASP relaxed 79 defect structures with PBEsol, and then, with r²SCAN, each defect's best at each charge that it held. A relaxation stops, often at its first step in the second functional, once it is predicted to gain under 4 meV more in the first or 8 meV in the second, and that gain is counted. One that runs out of steps may have up to 50 meV left. The size correction (after Kumagai and Oba) uses a static permittivity of 9.8 to 9.9 by axis.", "A limit is the Fermi level at which the first of these native defects costs nothing, and says nothing of whether a dopant dissolves or is shallow.", "The remaining notes are on the crystal's structure and ground state.", "The gap in r²SCAN is typically 20 to 30% too narrow, by our tests."], "caution": "Some of these results are doubtful; see the notes after them.", "values": {"host_band_gap_eV": 1.92, "p_type_limit_above_valence_band_eV": -0.26, "n_type_limit_below_conduction_band_eV": -1.04, "growth_for_these_limits": "the best for each doping"}, "structure": {"cell": {"a": 3.943, "c": 5.578}, "sites": [["Al", "2g", 0, 0.5, 0.2581], ["As", "1a", 0, 0, 0], ["P", "1c", 0.5, 0.5, 0.5]], "relaxed_in": "r²SCAN", "starting_structure": "a calculated one, made by putting other elements into a structure from the Materials Project or the Crystallography Open Database and relaxing it with the learned potential PET-OMat"}, "ground_state": {"method": "r²SCAN", "program": "our DFT code", "energy_above_hull_meV_per_atom": 7, "magnetic_order": "none"}, "notes_on_the_results": {"notes": ["Aligned by the mean electrostatic potential, HSE06's valence-band top lies 0.28 eV below r²SCAN's, and its conduction-band bottom 0.05 eV above r²SCAN's, whose gap is 1.59 eV with the supercell's settings. The chemical potentials are bounded by the crystal's competing phases, calculated in our DFT code with r²SCAN at 0 K. Any lower form of its own formula is ignored. These energies put the crystal 7 meV per atom above its competing phases of other formulas, which is within the functional's error, so it is taken as level with them, which narrows the chemical potentials' range or fixes them.", "p-type limit: −0.26 eV, counted from the valence-band top into the gap, and so inside the band. Only with the Fermi level there would interstitial Al (3+) and As on Al (2+) cost nothing. By HSE06's edges that is too near the edge to tell whether p-type doping is hindered. This is with chemical potentials, counted from the elements at 0 K, of −0.88 eV for Al, −0.37 eV for As and −0.61 eV for P, in equilibrium with solid AlAs from the Materials Project and solid AlP from the Materials Project.", "In that growth, with the Fermi level at the valence-band top, the formation energies, in the order in which the donors would pin it, are 0.79 eV for interstitial Al (3+), 0.52 eV for As on Al (2+), 0.68 eV for P on Al (2+), 1.91 eV for the P vacancy (3+), 2.05 eV for the As vacancy (3+), 2.41 eV for interstitial As (3+), 1.76 eV for interstitial Al (2+, spin 1/2), 2.87 eV for interstitial P (3+), 2.30 eV for the P vacancy (2+, spin 1/2), 2.31 eV for the As vacancy (2+, spin 1/2), 1.18 eV for As on Al (+, spin 1/2), 2.67 eV for interstitial As (2+, spin 1/2), 2.91 eV for interstitial P (2+, spin 1/2), 1.63 eV for P on Al (+, spin 1/2), 2.55 eV for the As vacancy (+), 2.62 eV for the P vacancy (+), 2.82 eV for interstitial P (+) and 2.92 eV for interstitial As (+). Where a defect costs more at a greater charge, by these energies it never takes that charge with the Fermi level in the gap. Interstitial Al (3+) has 2 P at 2.36 Å and 2 As at 2.42 Å.", "n-type limit: −1.04 eV, counted from the conduction-band bottom into the gap, and so inside the band. Only with the Fermi level there would the Al vacancy (3−) cost nothing. This is with chemical potentials, counted from the elements at 0 K, of 0.00 eV for Al, −1.25 eV for As and −1.49 eV for P, in equilibrium with elemental Al, solid AlAs from the Materials Project and solid AlP from the Materials Project.", "In that growth, with the Fermi level at the conduction-band bottom, the formation energies, in the order in which the acceptors would pin it, are 3.12 eV for the Al vacancy (3−), 2.64 eV for Al on P (2−), 2.70 eV for Al on As (2−), 4.23 eV for the P vacancy (3−), 4.47 eV for the As vacancy (3−, spin 1), 3.18 eV for the Al vacancy (2−, spin 1/2), 3.31 eV for the As vacancy (2−, spin 1/2), 3.59 eV for the P vacancy (2−, spin 1/2), 6.49 eV for interstitial P (3−), 7.21 eV for interstitial As (3−), 2.45 eV for Al on As (−, spin 1/2), 2.48 eV for the As vacancy (−), 2.58 eV for Al on P (−, spin 1/2), 5.77 eV for interstitial P (2−, spin 1/2), 2.94 eV for the P vacancy (−), 6.37 eV for interstitial As (2−, spin 1/2), 3.95 eV for interstitial P (−) and 4.27 eV for interstitial As (−). Where a defect costs more at a greater charge, by these energies it never takes that charge with the Fermi level in the gap. Around the Al vacancy (3−), its 2 nearest P (at first 2.39 Å away) move about 0.05 Å inwards, and its 2 nearest As (at first 2.44 Å away) move about 0.2 Å inwards.", "A hole or an electron in a wide orbital that is made of a band's own states is taken to move with that band's edge from r²SCAN to HSE06. The formation energies above include that change, which is 0.05 eV for the As vacancy (3−, spin 1) and 0.05 eV for the As vacancy (2−, spin 1/2). Far inside a band, a charge state that wasn't calculated can form first. So may one that the defect doesn't hold at the band's edge. Such a limit can therefore be too hopeful, by up to about 1 eV.", "Another form of this crystal is 3 meV per atom lower, so this one may be unstable to a distortion that this supercell can't hold."]}, "run_times": {"this_property": ["Our DFT code, r²SCAN single point (4 atoms, 96 k-points): 5 s on 4 vCPUs (AMD EPYC).", "Our DFT code, HSE06 single point (4 atoms, 108 k-points): 10 s on 16 vCPUs (AMD EPYC).", "Our DFT code, r²SCAN single point with band energies (4 atoms, 216 k-points, bands at 4 k-points): 6 s on 4 vCPUs (AMD EPYC).", "Our DFT code, r²SCAN DFPT Γ-point phonons, permittivity and Born charges with their ground state (4 atoms, 245 k-points, 700-point k-mesh for the density and further k-points of its own for the field's response): 57 s on 4 vCPUs (AMD EPYC).", "pydefect, finite-size charge corrections, 116 runs: 2 to 3 s each on 4 vCPUs, summing to 4.2 min.", "Its runs, timed or not, include those on the perfect crystal, and any on an element, but not those behind its hull of competing phases."]}}